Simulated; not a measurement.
{"formula": "SrGa2S4", "space_group": "Fddd", "property": "large polarons", "method": {"name": "r²SCAN, by Fröhlich's model and Feynman's solution of it, from the band masses, the Born charges and the vibrations at Γ", "program": "dft", "known_error": "In our tests on six simple semiconductors and halides, the electrons' coupling lay within 20% of the value that follows from measurements in five (listed by Devreese, arXiv:cond-mat/0004497) and was half of it in CuCl (whose measured phonon we took from memory), and holes, edges of d or f bands and compounds of Pb, Bi or Po weren't tested."}, "notes": ["Masses are in electron masses, at the polar phonons' energy from each band edge, and α is the Fröhlich coupling. The model leaves out short-range forces, which can trap a carrier whatever its α.", "Here k is in the reciprocal vectors of the cell that is given.", "The remaining notes are on the crystal's structure and ground state.", "The gap in r²SCAN is typically 20 to 30% too narrow, by our tests."], "structure": {"origin_choice": 2, "cell": {"a": 12.257, "b": 20.592, "c": 21.041}, "sites": [["Sr", "8a", 0.125, 0.125, 0.125], ["Sr", "8b", 0.125, 0.125, 0.625], ["Sr", "16g", 0.125, 0.125, 0.3733], ["Ga", "32h", 0.0858, 0.3037, 0.2498], ["Ga", "32h", 0.1235, 0.2627, 0.7505], ["S", "32h", 0.0011, 0, 0.9182], ["S", "32h", 0.0012, 0.2503, 0.6685], ["S", "32h", 0.0062, 0.3451, 0.499], ["S", "32h", 0.0149, 0.0773, 0.751]], "relaxed_in": "r²SCAN", "starting_structure": "a calculated one from the Materials Project"}, "values": {"electron_frohlich_coupling": 1.82, "electron_polaron_binding_meV": 65, "electron_polaron_mass_m_e": 1.1, "hole_frohlich_coupling": 2.16, "hole_polaron_binding_meV": 78, "hole_polaron_mass_m_e": 1.9, "mean_longitudinal_polar_phonon_meV": 35}, "ground_state": {"method": "r²SCAN", "program": "dft", "energy_above_hull_meV_per_atom": 0, "magnetic_order": "none"}, "notes_on_the_results": {"notes": ["ε∞ is 4.83 and ε₀ is 8.69, and 1/ε∞ − 1/ε₀, as a mean over directions, is 0.0921. The longitudinal polar modes that screen most lie between 14 and 50 meV. One mean stands for them only roughly.", "Electrons, at Γ: the conductivity mass is 0.72, and α uses ⟨√m⟩² = 0.95. Summed over the polar modes, α is 1.82, and with a mean phonon of 35 meV the length √(ħ/2mω) is 10.7 Å. The polaron is bound by 65.3 meV, and its mass is 1.1. With the band's anisotropy, the coupling adds to the polaron's mass, to first order, as α = 2.29 would in a round band. By direction and band, the masses run from about 0.44 to 3.5 or more, so one mass stands for them only roughly.", "Holes, at a point near k = (0, 0.78, 0): the conductivity mass is 1.1, and α uses ⟨√m⟩² = 1.4, over 2 bands. Summed over the polar modes, α is 2.16, and with a mean phonon of 35 meV the length √(ħ/2mω) is 8.9 Å. The polaron is bound by 78.1 meV, and its mass is 1.9. With the band's anisotropy, the coupling adds to the polaron's mass, to first order, as α = 2.97 would in a round band. The bands' mixing, which is left out, would make the polaron heavier. By direction and band, the masses run from about 0.50 to 13 or more, so one mass stands for them only roughly. The band is no ellipsoid, and by a rough estimate its warping could change the polaron's mass by a tenth to a fifth.", "Each band within 0.12 eV of an edge is calculated out to 0.4 Å⁻¹ from it, and interpolated smoothly between the calculated directions. The conductivity mass is from the carriers' mean squared speed in those bands, by Boltzmann's weights. Their kT is set to two fifths of the phonons' energy, so that a parabolic band's current would be carried at that energy.", "For the coupling and the range of masses, a band is taken as a parabola in each direction, which understates α and the polaron's mass where it flattens further out. Where it doesn't reach the phonons' energy, the parabola is fitted where it comes nearest to that, and is rough. In the coupling, a split-off band counts by its Boltzmann factor at 300 K, or is left out if it's over 0.04 eV away and flat in some direction. A polaron's mass is the conductivity mass times the factor that Feynman's whole solution gives for the ellipsoid that best fits its band."]}, "run_times": {"this_property": ["r²SCAN DFPT Γ-point phonons, permittivity and Born charges with their ground state (56 atoms, 2×2×2 k-mesh, further k-points of its own for the field's response): 8.0 min on 16 vCPUs (Intel Xeon).", "r²SCAN single point with band energies, 3 runs (56 atoms, 2×2×2 k-mesh): from 17 s (bands at 1 k-point) to 2.1 min (bands at 99 k-points) on 16 vCPUs (AMD EPYC), summing to 3.5 min.", "r²SCAN single point with band energies (56 atoms, 2×2×2 k-mesh, bands at 169 k-points): 4.0 min on 16 vCPUs (Intel Xeon).", "Together these used 4.1 vCPU-hours."]}}